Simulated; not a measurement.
{"formula": "Sc2Zn2Ga", "space_group": "C2/m", "property": "relaxed structure and formation energy", "method": {"name": "r²SCAN", "program": "dft", "known_error": "On alloys and other crystals with few anions or none in our tests, it missed measured formation enthalpies by 0.05 eV per atom and volumes by 1.5% on average. Its competing phases and elements may have used any of our builds. Put on one zero, their energies agreed within 0.13 meV per atom in nine of ten, but about one magnetic run in fifty ended in another state."}, "notes": ["A learned potential took the relaxation's first steps, and DFT finished it. No distortion of lower symmetry was looked for, except any that an order of spins or orbitals brings, so the crystal may be unstable against one.", "The hull is built from a list of measured and predicted phases of these elements, in the same method. Most of those were relaxed by a learned potential and then loosely by DFT, which in a few left the potential's cell as it was.", "In our tests the cohesive energies of 22 transition metals missed by 0.4 eV per atom on average, and a compound carries its elements' errors in proportion.", "The states at the Fermi level are averaged over about 0.1 eV.", "A label such as Sc1 counts that element's sites, in the structure's order.", "The formation energy is relative to hcp Sc (ferromagnetic in r²SCAN, unlike the real metal; the moments lower that metal by about 40 meV per Sc atom), hcp Zn and α-Ga.", "Our list of phases has no other structure of this formula, so none was compared."], "caution": "Some of these results are doubtful; see the notes after them.", "structure": {"cell": {"a": 10.072, "b": 4.152, "c": 9.742, "beta": 116.05}, "sites": [["Sc", "4i", 0.0158, 0, 0.3326], ["Sc", "4i", 0.1834, 0, 0.0956], ["Zn", "4i", 0.3621, 0, 0.4371], ["Zn", "4i", 0.4731, 0, 0.1149], ["Ga", "4i", 0.2756, 0, 0.6689]], "relaxed_in": "r²SCAN", "before_relaxation": {"source": "a calculated one from the Alexandria database", "space_group": "C2/m", "cell": {"a": 10.067, "b": 4.279, "c": 9.458, "beta": 114.16}, "sites": [["Sc", "4i", 0.0273, 0, 0.3376], ["Sc", "4i", 0.1789, 0, 0.0852], ["Zn", "4i", 0.3639, 0, 0.429], ["Zn", "4i", 0.4741, 0, 0.1218], ["Ga", "4i", 0.2694, 0, 0.6763]]}}, "values": {"formation_energy_eV_per_atom": -0.457, "energy_above_hull_meV_per_atom": 76, "cohesive_energy_eV_per_atom": 3.22, "band_gap_eV": 0.0, "states_at_fermi_level_per_eV_per_atom": 0.75, "unenhanced_sommerfeld_coefficient_mJ_per_K2_per_mol_of_atoms": 1.77, "density_g_per_cm3": 5.27, "volume_Å3_per_atom": 18.3, "magnetic_order": "ferromagnetic", "kind_of_order_is_decided_in_this_method": false, "net_moment_μB_per_formula_unit": 0.18, "dimensions_of_bonding": 3, "is_polar": false, "nearest_neighbours_Å": {"Zn–Ga": 2.46, "Sc–Zn": 2.84}, "neighbours": {"Sc1": "7 Zn at 2.86 to 3.17 Å, 4 Ga (1 at 2.93, 2 at 2.96 and 1 at 3.17 Å) and 2 Sc at 3.41 Å", "Sc2": "6 Zn at 2.84 to 3.03 Å, 2 Ga at 2.98 Å and 4 Sc (1 at 3.33, 1 at 3.41 and 2 at 3.43 Å)", "Zn1": "3 Ga (2 at 2.46 and 1 at 2.75 Å), 1 Zn at 2.50 Å and 6 Sc at 2.90 to 3.17 Å", "Zn2": "1 Ga at 2.48 Å, 1 Zn at 2.53 Å (Ga–Zn–Zn 102°) and 7 Sc (1 at 2.84, 4 at 2.86 and 2 at 3.03 Å)", "Ga": "4 Zn (2 at 2.46, 1 at 2.48 and 1 at 2.75 Å) and 6 Sc at 2.93 to 3.17 Å"}, "shortest_distances_of_other_pairs_Å": {"Ga–Ga": 3.73}, "lowest_mixture_of_other_formulas": [{"formula": "ScZnGa", "space_group": "P6_3mc", "share_of_atoms": 0.6, "formation_energy_eV_per_atom": -0.617, "structure_is_from": "our own calculations"}, {"formula": "ScZn", "space_group": "Pm-3m", "share_of_atoms": 0.4, "formation_energy_eV_per_atom": -0.407, "structure_is_from": "the Materials Project"}], "energy_above_that_mixture_meV_per_atom": 76}, "notes_on_the_results": {"notes": ["The magnetic order is undecided, since the lowest states are too close to rank with confidence. DFT often gives a metal weak moments that the real one lacks, so this one's may not be real."]}, "run_times": {"relaxation_and_ground_state": ["The learned potential PET-MAD, first guess at the structure, which DFT may not use (10 atoms): 21 s on 4 vCPUs (Intel Xeon).", "r²SCAN single point, 3 runs (10 atoms): from 13 s (200 k-points, light settings) to 55 s (64 k-points, spin-polarised) on 4 vCPUs (Intel Xeon), summing to 85 s.", "r²SCAN single point, 8 runs: from 9 s (10 atoms, 200 k-points, spin-polarised, light settings) to 64 s (10 atoms, 540 k-points, spin-polarised) on 16 vCPUs (Intel Xeon), summing to 4.0 min.", "r²SCAN relaxation, 2 runs (10 atoms): 18 s (240 k-points, 5 steps) and 94 s (540 k-points, spin-polarised, 3 steps) on 16 vCPUs (Intel Xeon).", "r²SCAN single point with band energies (10 atoms, 540 k-points, bands at 346 k-points, spin-polarised): 90 s on 16 vCPUs (Intel Xeon).", "Together these used 2.1 vCPU-hours."]}}